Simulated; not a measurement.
{"formula": "Ba3EuTa2O9", "space_group": "P-3m1", "property": "relaxed structure and formation energy", "method": {"name": "r²SCAN", "program": "dft", "known_error": "On oxides and halides in our tests, it missed measured formation enthalpies by 0.07 eV per atom and volumes by 1% on average. Its competing phases and elements may have used any of our builds. Put on one zero, their energies agreed within 0.13 meV per atom in nine of ten, but about one magnetic run in fifty ended in another state."}, "notes": ["A learned potential took the relaxation's first steps, and DFT finished it. No distortion of lower symmetry was looked for, except any that an order of spins or orbitals brings, so the crystal may be unstable against one.", "The values with spin–orbit coupling rest on a further run, with no atom moved and the spins started along c. All the others leave it out.", "The hull is built from a list of measured and predicted phases of these elements, in the same method. Most of those were relaxed by a learned potential and then loosely by DFT, which in a few left the potential's cell as it was.", "In our tests the cohesive energies of 22 transition metals missed by 0.4 eV per atom on average, and a compound carries its elements' errors in proportion.", "A label such as Ba1 counts that element's sites, in the structure's order.", "The formation energy is relative to bcc Ba, distorted bcc Eu (antiferromagnetic in r²SCAN), bcc Ta and O₂ molecules.", "Our list of phases has no other structure of this formula, so none was compared.", "r²SCAN can make the volume of a compound of divalent Eu 5% too small.", "r²SCAN can choose the wrong magnetic order in a metal."], "caution": "Some of these results are doubtful; see the notes after them.", "structure": {"cell": {"a": 5.962, "c": 7.45}, "sites": [["Ba", "1a", 0, 0, 0], ["Ba", "2d", "1/3", "2/3", 0.3222], ["Eu", "1b", 0, 0, 0.5], ["Ta", "2d", "1/3", "2/3", 0.8367], ["O", "3e", 0.5, 0, 0], ["O", "6i", 0.1784, 0.8216, 0.694]], "relaxed_in": "r²SCAN", "before_relaxation": {"source": "a calculated one, made by putting other elements into a structure from the Materials Project or the Crystallography Open Database and relaxing it with the learned potential PET-OMat", "space_group": "P-3m1", "cell": {"a": 6.019, "c": 7.533}, "sites": [["Ba", "1a", 0, 0, 0], ["Ba", "2d", "1/3", "2/3", 0.3162], ["Eu", "1b", 0, 0, 0.5], ["Ta", "2d", "1/3", "2/3", 0.8354], ["O", "3e", 0.5, 0, 0], ["O", "6i", 0.178, 0.822, 0.6945]]}}, "values": {"formation_energy_eV_per_atom": -3.28, "energy_above_hull_meV_per_atom": 0, "cohesive_energy_eV_per_atom": 6.6, "band_gap_eV": 0.0, "states_at_fermi_level_per_eV_per_atom": 0.22, "unenhanced_sommerfeld_coefficient_mJ_per_K2_per_mol_of_atoms": 0.51, "density_g_per_cm3": 7.75, "volume_Å3_per_atom": 15.29, "magnetic_order": "ferromagnetic", "kind_of_order_is_decided_in_this_method": false, "net_moment_μB_per_formula_unit": 7.0, "formation_energy_with_spin_orbit_eV_per_atom": -3.28, "band_gap_with_spin_orbit_eV": 0.0, "states_at_fermi_level_with_spin_orbit_per_eV_per_atom": 0.37, "dimensions_of_bonding": 3, "is_polar": false, "nearest_neighbours_Å": {"Ta–O": 1.92, "Eu–O": 2.34, "Ba–O": 2.93}, "neighbours": {"Ba1": "12 O (6 at 2.93 and 6 at 2.98 Å) [BaO₁₂ cuboctahedron]", "Ba2": "12 O (3 at 2.95, 6 at 2.99 and 3 at 3.20 Å) [BaO₁₂ cuboctahedron]", "Eu": "6 O at 2.34 Å [EuO₆ octahedron, angles 86 to 94°]", "Ta": "6 O (3 at 1.92 and 3 at 2.11 Å) [TaO₆ octahedron]", "O1": "2 Ta at 2.11 Å (180° apart) and 4 Ba (2 at 2.95 and 2 at 2.98 Å)", "O2": "1 Ta at 1.92 Å, 1 Eu at 2.34 Å and 4 Ba (1 at 2.93, 2 at 2.99 and 1 at 3.20 Å)"}, "shortest_distances_of_other_pairs_Å": {"Ba–Ta": 3.62, "Ba–Eu": 3.69}, "lowest_mixture_of_other_formulas": [{"formula": "Ba5Ta4O15", "space_group": "P-3m1", "share_of_atoms": 0.533, "formation_energy_eV_per_atom": -3.315, "structure_is_from": "the Materials Project"}, {"formula": "Ba4Ta2O9", "space_group": "P6_3/m", "share_of_atoms": 0.333, "formation_energy_eV_per_atom": -3.232, "structure_is_from": "the Materials Project"}, {"formula": "EuO", "space_group": "Fm-3m", "share_of_atoms": 0.133, "formation_energy_eV_per_atom": -3.03, "structure_is_from": "the Materials Project"}], "energy_above_that_mixture_meV_per_atom": -31}, "notes_on_the_results": {"notes": ["The states at the Fermi level are averaged over about 0.1 eV. Its bands overlap so little that this average may be what gives it most of them, so they and the Sommerfeld coefficient are only rough.", "Through its 12 O, Ba1 shares faces with 6 Ba, 2 Eu and 6 Ta, and corners with 12 Ba. Through its 12 O, Ba2 shares faces with 6 Ba, 3 Eu and 5 Ta, and corners with 12 Ba. Through its 6 O, Eu shares faces with 8 Ba, and corners with 6 Ta. Through its 6 O, Ta shares faces with 8 Ba, and corners with 3 Eu and 3 Ta (Ta–O–Ta 180°).", "The relaxed crystal is itself among the listed phases, one built by analogy with a form of Ba₃CaTa₂O₉.", "The magnetic order is undecided, since the lowest states are too close to rank with confidence.", "It has no gap, as the valence and conduction bands overlap, by at least 0.04 eV. r²SCAN puts europium's filled 4f states too high, which often closes a gap, and then makes its magnetic order unreliable. In that functional the crystal's electrons nearly fill whole bands, so the real one may well be a semiconductor.", "With spin–orbit coupling it has no gap, as the valence and conduction bands, of both spins together, overlap by at least 0.08 eV. Without it there is none, as they overlap by at least 0.04 eV. The two overlaps come from different k-points, so a change in them needn't all be the coupling's."]}, "run_times": {"relaxation_and_ground_state": ["r²SCAN single point, 5 runs (15 atoms, spin-polarised): from 16 s (48 k-points) to 33 s (144 k-points, light settings) on 4 vCPUs (Intel Xeon), summing to 2.0 min.", "r²SCAN single point, 13 runs (spin-polarised): from 8 s (30 atoms, 72 k-points, light settings) to 3.1 min (30 atoms, 288 k-points) on 16 vCPUs, summing to 6.8 min.", "r²SCAN relaxation (15 atoms, 240 k-points, spin-polarised, 6 steps): 29 s on 16 vCPUs (AMD EPYC).", "r²SCAN single point with band energies, 5 runs (15 atoms, 576 k-points, spin-polarised): from 18 s (bands at 6 k-points) to 71 s (bands at 395 k-points) on 16 vCPUs, summing to 3.2 min.", "r²SCAN single point with density of states (15 atoms, 100 k-points, 800-point k-mesh for the density of states, spin-polarised): 27 s on 16 vCPUs (Intel Xeon).", "r²SCAN+SOC single point with density of states (15 atoms, 100 k-points, 800-point k-mesh for the density of states): 82 s on 16 vCPUs (Intel Xeon).", "r²SCAN+SOC single point with band energies (15 atoms, 100 k-points, bands at 17 k-points): 22 s on 16 vCPUs (AMD EPYC).", "Together these used 3.5 vCPU-hours."]}}